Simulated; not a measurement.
{"material": "A free film of tetragonal (P4₂/nmc) ZrO2 with (110) faces, 4 layers of cations thick, at its crystal's own lattice, bare", "series": ["A free film of tetragonal (P4₂/nmc) ZrO2 with (110) faces, at its crystal's own lattice, bare. What changes is the thickness.", "A free film of a compound in the phase tetragonal (P4₂/nmc) with (110) faces, 4 layers of cations thick, at its crystal's own lattice, bare. What changes is the compound.", "A free film of ZrO2 with faces that come from the fluorite cube's {100}, 4 layers of cations thick, at its crystal's own lattice, bare. What changes is the phase and its face.", "A free film of tetragonal (P4₂/nmc) ZrO2 with (110) faces, 4 layers of cations thick, bare. What changes is the strain.", "A free film of tetragonal (P4₂/nmc) ZrO2 with (110) faces, 4 layers of cations thick, at its crystal's own lattice, with both faces ended alike. What changes is the ending."], "method": "Plane-wave PAW DFT in VASP 6.6.1, with static nuclei and a 600 eV cutoff, on a neutral periodic film of Zr8O16 with 14 Å of vacuum and a dipole correction. It was cut from the crystal's r²SCAN+rVV10 structure (indexed on a cell of 3.595, 3.595 and 5.204 Å at 90.0°, 90.0° and 90.0°), with a face of 5.084 × 5.204 Å at 90.0°. Energies are on a 2×2 k-mesh that is shifted off Γ. Levels are on a 2×2 one with Γ, which can miss a band's edge, and so are HSE06's energies, as differences from r²SCAN+rVV10's. One-shot HSE06 is HSE06's energy and levels on r²SCAN+rVV10's orbitals, without self-consistency. There is no vibrational energy, substrate or electrode. The learned potential PET-MAD, with an electrostatic term of ours, relaxed 152 arrangements of a face on 1 cut between the layers of cations, with the inside held, and then 62 whole films. It also relaxed 15 starts made from the forms that like films take at another thickness or strain, in a smaller cell or in a like compound. With steps from PET-MAD, r²SCAN+rVV10 relaxed 4 structures, and this is the lowest that keeps the phase. The others ended -1.00, -2.26 and -2.39 eV from it. No larger cell was searched, and no other phase unless this film or a like one fell into it. It was held to the symmetry that it was cut with. The other functionals' values are single points on that structure and on its crystal's. By our own marks, a film keeps its phase if at most a twentieth of its middle layers' bonds break, as few are new, and as vectors they lie within 0.3 Å of the crystal's on average, and keep 40% of the differences between their lengths. A bond that moves by over 1.2 Å counts as broken.", "known_errors": ["r²SCAN+rVV10's bare surface energies, as means over Wulff shapes, against 17 measured on oxides, nearly all by calorimetry on powders: 28% off on average (our mark is 25%), and 7 are too large in size; the changes between them are 79% off (mark 50%), and 37 of 49 go the right way. This missed our marks. The measurements disagree too: monoclinic ZrO2 has 3.45 J/m² by its heat of solution (Radha et al., 2009), and 1.93 by that of adsorbing water (Drazin and Castro, 2015).", "r²SCAN+rVV10's shifts of the outer atoms, against 18 from diffraction on TiO2, Al2O3, MgO and ZnO: 64% off on average (our mark is 40%), and 12 are too large in size; 16 of 18 have the right sign. This missed our marks.", "The crystals' ionisation energies in HSE06, one-shot or self-consistent, against 9 from photoemission on oxides and GaN: 7% off on average (our mark is 10%), and 3 are too large in size; the changes between them are 71% off (mark 50%), and 24 of 27 go the right way. This missed our marks.", "A search with twice the effort, from another seed, found a lower form, by over 0.02 J/m², in 0 of 40 bare films that keep their phase. The largest gain was 0.00 J/m², or 0% of their mean surface energy.", "The records give the forms so found, but a film with no such start may have missed as much.", "In PBEsol, Quantum ESPRESSO's energies for each area differ from VASP's by 1.1% on average, in 82 of our bare films.", "On average over the 319 of our bare ZrO2 films that had both, one-shot HSE06 differs from self-consistent HSE06 by 0.2% in the energy for each area, +0.05 eV (+0.6%) in the ionisation energy and +0.12 eV (+2.4%) in the gap."], "thickness_at_the_crystal's_density_nm": 1.02, "r²SCAN+rVV10_phase": "Of the 48 bonds that its middle has as cut, it has broken 0, and it has made 0 new. As vectors they lie 0.23 Å from the crystal's, and have 100% of the differences between their lengths. The coordination there is 6.1. So it keeps its phase, but only while its symmetry is held. Without its symmetry, the lowest film that was found lies 2.39 eV a cell (299 meV per cation) lower in r²SCAN+rVV10, at the same lattice. Of the 48 bonds that that one's middle has as cut, it has broken 6, and it has made 0 new. As vectors they lie 0.66 Å from the crystal's, and have -0% of the differences between their lengths. The coordination there is 6.0. So it has left its phase, as it was cut. Of the compound's crystals that we calculated, each turned and strained to fit, the nearest to its middle is non-polar orthorhombic (Pbcn), with the atoms a root-mean-square 0.26 Å off, and the next is monoclinic (P2₁/c), at 0.27 Å. That is no close fit.", "energies": {"about": "The film's energy over that of its crystal, for the area of its two faces, so it's their mean.", "surface_energy_J_per_m2": {"r²SCAN+rVV10": 2.355, "r²SCAN": 2.098, "PBEsol": 2.031, "LDA": 2.349, "one-shot HSE06": 2.006, "HSE06": 2.005, "spread_as_percent_of_the_main_value": 15}, "the_compound's_usual_phase": "monoclinic (P2₁/c)", "the_film's_energy_over_that_phase's_crystal_meV_per_cation": {"r²SCAN+rVV10": 1033.0, "r²SCAN": 945.9, "PBEsol": 917.0, "LDA": 1024.3, "one-shot HSE06": 924.7, "HSE06": 923.2}, "its_own_crystal's_part_of_that_meV_per_cation": {"r²SCAN+rVV10": 60.9, "r²SCAN": 79.8, "PBEsol": 78.7, "LDA": 54.7, "one-shot HSE06": 96.6, "HSE06": 95.3}}, "r²SCAN+rVV10_stress": {"about": "The film's stress beyond its crystal's, as the mean of its two faces. It's positive where a face would shrink, and x is along the cell's first axis.", "surface_stress_N_per_m": {"xx": 3.89, "yy": 4.14, "xy": 0.02}}, "levels_eV": {"the_top's_vacuum_over_the_bottom's": {"r²SCAN+rVV10": 0.0, "r²SCAN": 0.0, "PBEsol": 0.0, "LDA": 0.0, "HSE06": 0.0}, "about_the_edges": "Against the vacuum beside each face. The film's own edges are its last filled and first empty levels, wherever in the film they lie. The crystal's edges are those of the bulk, placed by the mean potential at the middle layers' cations, so they leave out surface states and confinement.", "the_film's_own_edges": {"r²SCAN+rVV10": {"top": {"ionisation_energy": 7.36, "electron_affinity": 3.87}, "bottom": {"ionisation_energy": 7.36, "electron_affinity": 3.87}, "gap": 3.49}, "one-shot HSE06": {"top": {"ionisation_energy": 8.11, "electron_affinity": 3.41}, "bottom": {"ionisation_energy": 8.11, "electron_affinity": 3.41}, "gap": 4.7}, "HSE06": {"top": {"ionisation_energy": 8.07, "electron_affinity": 3.49}, "bottom": {"ionisation_energy": 8.07, "electron_affinity": 3.49}, "gap": 4.58}}, "the_crystal's_edges": {"r²SCAN+rVV10": {"top": {"ionisation_energy": 8.17, "electron_affinity": 3.59}, "bottom": {"ionisation_energy": 8.17, "electron_affinity": 3.59}, "gap": 4.58}, "one-shot HSE06": {"top": {"ionisation_energy": 8.89, "electron_affinity": 3.1}, "bottom": {"ionisation_energy": 8.89, "electron_affinity": 3.1}, "gap": 5.79}, "HSE06": {"top": {"ionisation_energy": 8.92, "electron_affinity": 3.22}, "bottom": {"ionisation_energy": 8.92, "electron_affinity": 3.22}, "gap": 5.7}}}, "r²SCAN+rVV10_structure": {"about": "Coordinations are Hoppe's effective ones, with their weighted bond lengths. An anion's charge is Bader's, with its hydrogens'. A face's anions are those down to 1.2 Å under its outer layer of cations.", "space_group_within_0.05_A": "P222_1", "its_cut_leaves_two_like_faces": true, "the_crystal": {"coordination": 6.7, "bond_A": 2.156, "bader_charge_e": 2.69, "anions": ["8 O on 4 cations at 2.23 Å, -1.34 e"]}, "layers_of_cations_from_the_top": {"coordination": [5.0, 6.1, 6.1, 5.0], "bond_A": [2.09, 2.148, 2.148, 2.09], "bader_charge_e": [2.61, 2.67, 2.67, 2.61]}, "spacings_between_them_A": [2.605, 2.581, 2.605], "their_changes_from_the_crystal's_percent": [2.5, 1.6, 2.5], "each_face's_anions_and_any_foreign_ones_inside": {"top": ["2 O on 2 cations at 2.05 Å, -1.27 e", "2 O on 3 cations at 2.14 Å, -1.35 e"], "bottom": ["2 O on 2 cations at 2.05 Å, -1.27 e", "2 O on 3 cations at 2.14 Å, -1.35 e"]}, "cell_A": [[5.084, 0.0, 0.0], [0.0, 5.204, 0.0], [0.0, 0.0, 23.7]], "fractional_positions": {"O": "0.7530 0.7462 0.7045; 0.2470 0.2538 0.7045; 0.2569 0.7882 0.6219; 0.7431 0.2118 0.6219; 0.2673 0.3023 0.5978; 0.7327 0.6977 0.5978; 0.7500 0.2985 0.5000; 0.7500 0.8230 0.5000; 0.2500 0.1770 0.5000; 0.2500 0.7015 0.5000; 0.2327 0.3023 0.4022; 0.7673 0.6977 0.4022; 0.2431 0.7882 0.3781; 0.7569 0.2118 0.3781; 0.7470 0.7462 0.2955; 0.2530 0.2538 0.2955", "Zr": "0.0000 0.0000 0.6677; 0.5000 0.5000 0.6610; 0.5000 0.0000 0.5572; 0.0000 0.5000 0.5517; 0.5000 0.5000 0.4483; 0.0000 0.0000 0.4428; 0.0000 0.5000 0.3390; 0.5000 0.0000 0.3323"}}, "run_times": ["a crystal's r²SCAN+rVV10 relaxation in VASP, with steps from PET-MAD, 10 runs (12 to 24 atoms): 274 to 1,537 s each on 16 vCPUs (AMD EPYC, Intel Xeon).", "a search of the faces with the learned potential PET-MAD, 2 runs (24 atoms): 225 to 468 s each on 16 vCPUs (AMD EPYC, Intel Xeon).", "a film's r²SCAN+rVV10 relaxation in VASP, with steps from PET-MAD, 6 runs (24 atoms): 284 to 2,138 s each on 16 vCPUs (AMD EPYC).", "relaxations with the learned potential PET-MAD, 2 runs (24 atoms): 44 to 58 s each on 8 vCPUs (AMD EPYC, Intel Xeon).", "a film's single points in VASP, in r²SCAN+rVV10, r²SCAN, PBEsol and the LDA, with Bader's charges by critic2 (24 atoms): 290 s on 16 vCPUs (AMD EPYC).", "a film's one-shot HSE06 single point in VASP, after one in r²SCAN+rVV10 (24 atoms): 192 s on 16 vCPUs (AMD EPYC).", "a film's HSE06 single point in VASP, after one in r²SCAN+rVV10 (24 atoms): 1,397 s on 16 vCPUs (AMD EPYC).", "a crystal's single points in VASP, in r²SCAN+rVV10, r²SCAN, PBEsol and the LDA, with Bader's charges by critic2 (12 atoms): 221 s on 8 vCPUs (AMD EPYC).", "a crystal's one-shot HSE06 single point in VASP, after one in r²SCAN+rVV10, 3 runs (12 atoms): 158 to 197 s each on 8 vCPUs (AMD EPYC).", "a crystal's HSE06 single point in VASP, after one in r²SCAN+rVV10 (12 atoms): 736 s on 16 vCPUs (AMD EPYC).", "a crystal's single points in VASP, in r²SCAN+rVV10, r²SCAN, PBEsol and the LDA, with Bader's charges by critic2, 2 runs (12 atoms): 155 to 179 s each on 16 vCPUs (AMD EPYC).", "a crystal's HSE06 single point in VASP, after one in r²SCAN+rVV10, 2 runs (12 atoms): 952 to 1,148 s each on 32 vCPUs (AMD EPYC).", "a crystal's r²SCAN+rVV10 relaxation in VASP, with steps from PET-MAD, 2 runs (12 atoms): 330 to 446 s each on 8 vCPUs (Intel Xeon)."]}